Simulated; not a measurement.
{"formula": "BaSr2O3", "space_group": "Immm", "property": "effective masses", "method": {"name": "r²SCAN without spin–orbit coupling or phonons, as the bare bands' conductivity masses, averaged over each edge's carriers at 300 K", "program": "The DFT code and BoltzTraP2 26.3.1", "known_error": "In our tests against HSE06 with spin–orbit coupling, r²SCAN's mean masses were 8% off for the electrons of 12 semiconductors and 13% off for the holes of nine, which were mostly too light."}, "notes": ["A carrier's mass is the harmonic mean over directions.", "The distance to the next band is the least at one k-point, among the states within 0.1 eV of the edge.", "Values are capped at 50 mₑ. A heavier mass is only rough, and the interpolation's noise can make it far too light.", "Coordinates of k are in the reciprocal axes of the conventional cell.", "The remaining notes are on the crystal's structure and ground state.", "The gap in r²SCAN is typically 20 to 30% too narrow, by our tests."], "values": {"electron_mass_mₑ": 0.53, "electron_masses_by_direction_mₑ": {"along a": 0.42, "along c": 0.49, "along b": 0.78}, "electron_density_of_states_mass_mₑ": 0.74, "effective_density_of_conduction_states_at_300_K_per_cm3": 1.6e+19, "conduction_bottom_at": "zone-boundary point k = (0, 0, 1)", "distance_to_the_next_conduction_band_eV": 1.07, "hole_mass_mₑ": 0.99, "hole_masses_by_direction_mₑ": {"along b": 0.33, "along a": "over 50", "along c": "over 50"}, "hole_density_of_states_mass_mₑ": 8.0, "effective_density_of_valence_states_at_300_K_per_cm3": 5.6e+20, "valence_top_at": "zone-boundary point k = (0.5, 0, 0.5)", "distance_to_the_next_valence_band_eV": 0.26}, "structure": {"cell": {"a": 3.726, "b": 5.301, "c": 11.267}, "sites": [["Ba", "2a", 0, 0, 0], ["Sr", "4i", 0, 0, 0.3316], ["O", "2d", 0.5, 0, 0.5], ["O", "4j", 0.5, 0, 0.1783]], "relaxed_in": "r²SCAN", "starting_structure": "a calculated one from the Alexandria database"}, "ground_state": {"method": "r²SCAN", "program": "dft", "energy_above_hull_meV_per_atom": 25, "magnetic_order": "none"}, "notes_on_the_results": {"notes": ["Holes, whose edge lies at the zone-boundary point k = (0.5, 0, 0.5): 0.33 mₑ along b, 59 along a and 570 along c, with a harmonic mean of 0.99. Their density-of-states mass, with all bands and valleys, is 7.97 mₑ. At the edge's own wavevector, the next band lies 0.34 eV lower. Among the states within 0.1 eV of the edge, that vertical distance falls to about 0.26 eV."]}, "run_times": {"this_property": ["r²SCAN single point with band energies, 6 runs (6 atoms, 72 k-points): from 6 s (bands at 45 k-points) to 14 s (bands at 320 k-points) on 4 vCPUs (AMD EPYC), summing to 66 s.", "BoltzTraP2, band interpolation and Boltzmann transport (6 atoms, 4 bands, 635 irreducible k-points): 36 s on 4 vCPUs (AMD EPYC).", "Together these used 6.8 vCPU-minutes."]}}